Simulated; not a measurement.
{"formula": "MoCr2Pt9", "space_group": "P4/mmm", "property": "plasma frequency and Fermi velocity", "method": {"name": "r²SCAN", "program": "The DFT code and BoltzTraP2 26.3.1", "known_error": "In our tests on 28 metals, its plasma frequencies missed the measured ones by 13% in the median and were mostly too high, most of all in the magnets Fe and FeSn, at 1.7 and 2.6 times the measured."}, "notes": ["BoltzTraP2 interpolated the bands from 5066 irreducible k-points. The sums over the Fermi surface are at 300 K, without spin–orbit coupling. The plasma frequency is Drude's, unscreened. All electrons are taken to have one mean free path λ, which isn't calculated. Correlations that make electrons heavier are left out.", "These are the figures of the magnetic order that is given, and can change much with that order.", "The remaining notes are on the crystal's structure and ground state.", "r²SCAN puts the magnetic metals Cr, Fe and Co too low in energy beside many of their compounds, so one that has been made can seem unstable, most of all where that element is among its competing phases.", "r²SCAN can give a metal moments that are too large, or that the real one lacks, and can choose the wrong order."], "structure": {"cell": {"a": 3.913, "c": 11.76}, "sites": [["Mo", "1a", 0, 0, 0], ["Cr", "2g", 0, 0, 0.3385], ["Pt", "1c", 0.5, 0.5, 0], ["Pt", "2e", 0, 0.5, 0.5], ["Pt", "2h", 0.5, 0.5, 0.333], ["Pt", "4i", 0, 0.5, 0.1649]], "relaxed_in": "r²SCAN", "starting_structure": "a calculated one from the Alexandria database"}, "values": {"plasma_frequency_eV": 3.9, "rms_fermi_velocity_1e5_m_per_s": 2.97, "resistivity_times_mean_free_path_1e-16_ohm_m2": 11.0, "lowest_plasma_frequency_eV": 3.16, "highest_plasma_frequency_eV": 4.22, "resistivity_times_mean_free_path_along_best_axis_1e-16_ohm_m2": 9.67, "resistivity_times_mean_free_path_along_worst_axis_1e-16_ohm_m2": 15.4, "spin_polarisation_of_current_percent": 26}, "ground_state": {"method": "r²SCAN", "program": "dft", "energy_above_hull_meV_per_atom": 19, "magnetic_order": "ferromagnetic"}, "notes_on_the_results": {"notes": ["The plasma frequency is 4.22 eV in the ab plane and 3.16 along c, with a root mean square of 3.90.", "The resistivity times λ is 9.67 × 10⁻¹⁶ Ω m² in the ab plane and 15.4 along c, with a harmonic mean of 11.0.", "The mean plasma frequency is 3.09 eV for the majority spin and 2.38 eV for the minority spin, which add in squares. In these sums the two spins have 0.77 and 0.22 states per eV and atom, with root-mean-square velocities of 2.66 and 3.87 × 10⁵ m/s. With one relaxation time, the current's spin polarisation is 26%, in favour of the majority spin."]}, "run_times": {"this_property": ["r²SCAN single point with band energies, 30 runs (12 atoms, 648 k-points, spin-polarised): from 25 s (bands at 56 k-points) to 1.9 min (bands at 362 k-points) on 16 vCPUs, summing to 20 min.", "BoltzTraP2, band interpolation and Boltzmann transport, 5 runs (12 atoms, 24 bands): from 5 s (56 irreducible k-points) to 31 s (1,836 irreducible k-points) on 4 vCPUs (Intel Xeon), summing to 64 s.", "BoltzTraP2, band interpolation and Boltzmann transport (12 atoms, 24 bands, 5,066 irreducible k-points): 3.2 min on 32 vCPUs (AMD EPYC).", "Together these used 7.1 vCPU-hours."]}}